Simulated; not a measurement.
{"formula": "Sr3TeS2", "space_group": "P-3m1", "property": "Seebeck coefficient against doping and temperature", "of": {"carriers": "holes"}, "method": {"name": "Boltzmann equation at a constant relaxation time, on r²SCAN's bands with spin–orbit coupling and without rVV10", "program": "The DFT code and BoltzTraP2 26.3.1", "known_error": "In our only tests with gaps over 1 eV in r²SCAN, on three oxides and TiCoSb, whose gaps reach 2.2 eV, it fell short of all 14 measured coefficients, typically by a third. Our checks add no k-points between the lines that a note describes, so a value can occasionally be off by several times what they show, above all where many bands cross near an edge, as in a supercell."}, "notes": ["Each mass is that of one parabolic band with as many holes and the same conductivity or Seebeck coefficient.", "While one sign of carrier conducts, the coefficient depends on how the relaxation time changes with energy, and not on its length. The second set of values has scattering in proportion to the density of states, which in doped crystals missed measurements by more, nearly always falling short, and sometimes had the wrong sign.", "The highest power factor is sought among the dopings of 10¹⁷ to 10²¹ per cm³ that give the coefficient the carriers' own sign, and leave the Fermi level within 0.5 eV of the gap.", "Doping only moves the Fermi level in the static crystal's bands, which is crude at 10²¹ per cm³. Phonon drag and polarons are left out, and whether the crystal can be so doped or so heated isn't calculated.", "The remaining notes are on the crystal's structure and ground state.", "The gap in r²SCAN+rVV10 is typically 20 to 30% too narrow, by our tests.", "With spin–orbit coupling a gap in r²SCAN+rVV10 is usually too narrow, so it needn't be nearer the real one than the gap without."], "caution": "Some of these results are doubtful; see the notes after them.", "structure": {"cell": {"a": 4.396, "c": 10.84}, "sites": [["Sr", "1a", 0, 0, 0], ["Sr", "2d", "1/3", "2/3", 0.3116], ["Te", "1b", 0, 0, 0.5], ["S", "2d", "1/3", "2/3", 0.8441]], "relaxed_in": "r²SCAN+rVV10", "starting_structure": "a calculated one from the Open Quantum Materials Database"}, "values": {"net_doping_per_cm3": [1e+18, 1e+19, 1e+20, 1e+21], "seebeck_coefficient_microvolt_per_K": {"300 K": [466, 273, 103, 22], "600 K": [551, 354, 165, 52], "900 K": [602, 404, 212, 85]}, "seebeck_coefficient_with_scattering_by_density_of_states_microvolt_per_K": {"300 K": [405, 214, 72, -3], "600 K": [501, 305, 125, 3], "900 K": [552, 354, 164, 19]}, "seebeck_coefficient_by_axis_microvolt_per_K": {"a": {"300 K": [469, 276, 105, 22], "600 K": [553, 356, 166, 52], "900 K": [603, 405, 213, 85]}, "c": {"300 K": [404, 206, 17, 84], "600 K": [468, 270, 74, 101], "900 K": [517, 320, 129, 91]}}, "conductivity_over_relaxation_time_1e18_per_ohm_m_s": {"300 K": [0.04, 0.39, 3.3, 16], "600 K": [0.032, 0.32, 2.9, 16], "900 K": [0.027, 0.26, 2.5, 16]}, "conductivity_over_relaxation_time_by_axis_1e18_per_ohm_m_s": {"a": {"300 K": [0.057, 0.56, 4.9, 23], "600 K": [0.047, 0.46, 4.2, 23], "900 K": [0.039, 0.39, 3.6, 23]}, "c": {"300 K": [0.0056, 0.051, 0.21, 0.21], "600 K": [0.0025, 0.023, 0.14, 0.28], "900 K": [0.0014, 0.013, 0.095, 0.3]}}, "undoped_seebeck_coefficient_microvolt_per_K": {"900 K": -497}, "undoped_seebeck_coefficient_with_scattering_by_density_of_states_microvolt_per_K": {"900 K": -393}, "undoped_seebeck_coefficient_by_axis_microvolt_per_K": {"a": {"900 K": -310}, "c": {"900 K": -1111}}, "undoped_conductivity_over_relaxation_time_1e18_per_ohm_m_s": {"900 K": 0.00021}, "undoped_conductivity_over_relaxation_time_by_axis_1e18_per_ohm_m_s": {"a": {"900 K": 0.00024}, "c": {"900 K": 0.00015}}, "undoped_carriers_of_each_sign_per_cm3": {"900 K": 2300000000000000.0}, "fermi_level_below_the_valence_band_top_eV": {"300 K": [-0.08, -0.01, 0.08, 0.36], "600 K": [-0.21, -0.09, 0.05, 0.34], "900 K": [-0.37, -0.19, 0.0, 0.33]}, "conductivity_mass_in_electron_masses": {"300 K": [0.7, 0.72, 0.85, 1.8], "600 K": [0.88, 0.89, 0.99, 1.8], "900 K": [1.1, 1.1, 1.1, 1.8]}, "seebeck_mass_in_electron_masses": {"300 K": [0.81, 0.82, 0.81, 0.73], "600 K": [0.78, 0.78, 0.76, 0.87], "900 K": [0.77, 0.77, 0.77, 0.99]}, "highest_power_factor_over_relaxation_time_1e10_W_per_m_K2_s": {"300 K": 4.1, "600 K": 7.8, "900 K": 12}, "doping_at_that_power_factor_per_cm3": {"300 K": 5e+19, "600 K": 9e+19, "900 K": 2e+20}, "seebeck_coefficient_at_that_power_factor_microvolt_per_K": {"300 K": 155, "600 K": 171, "900 K": 168}, "gap_of_these_bands_eV": 1.69}, "ground_state": {"method": "r²SCAN+rVV10", "program": "dft", "energy_above_hull_meV_per_atom": 37, "magnetic_order": "none"}, "notes_on_the_results": {"notes": ["The bands have a gap of 1.69 eV, against a gap of 1.93 eV without spin–orbit coupling.", "Within 0.3 eV of their top, the valence bands have maxima at Γ (one valley).", "The sums count the calculated bands' states within 1.2 eV of the band edges, with BoltzTraP2's limit on the Fermi function's argument (fd._FD_XMAX) set to 60. For the second set, our script finds the mean squared velocity at each energy in bins of 0.005 meV, on up to eight randomly shifted k-meshes.", "BoltzTraP2 interpolated the bands from 459 k-points that symmetry leaves distinct, and misses further points near the edges by about 1 meV. The crystal's lattice planes lie up to 10.8 Å apart, so each k-point near a band edge was put on a line of 12 across the zone, at right angles to those planes. As a check, the sums were repeated with lines of half as many, and with a Fourier series that is smoother from one line to the next, each time with other random shifts. That changes the given tables of Seebeck coefficients and conductivities by 1% or less, with a coefficient's size taken as at least 86 μV/K and at most 500.", "The undoped values hang on the gap, and the coefficient above all on the assumption that electrons and holes have the same relaxation time. At 900 K they hold only for a perfect crystal, since a real one's defects can outnumber so few carriers. At 300 and 600 K so few carriers cross the gap that they aren't given.", "The values without an axis are for grains of all orientations side by side. It can conduct under 5% as well along c as it does at best, so the coefficient there is of little use."]}, "run_times": {"this_property": ["r²SCAN single point, 2 runs (6 atoms): 6 s (81 k-points) and 8 s (243 k-points) on 4 vCPUs (AMD EPYC).", "r²SCAN single point with band energies, 2 runs (6 atoms, 81 k-points): 7 s (bands at 11 k-points) and 10 s (bands at 58 k-points) on 4 vCPUs (AMD EPYC).", "r²SCAN+SOC single point with band energies, 3 runs (6 atoms, 81 k-points): from 8 s (bands at 31 k-points) to 14 s (bands at 93 k-points) on 16 vCPUs (AMD EPYC), summing to 32 s.", "r²SCAN+SOC single point with band energies, 2 runs (6 atoms, 81 k-points): 89 s (bands at 135 k-points) and 1.9 min (bands at 136 k-points) on 4 vCPUs (Intel Xeon).", "BoltzTraP2, band interpolation and Boltzmann transport, 3 runs (6 atoms, 5 bands): from 7 s to 11 s (both of those: 459 irreducible k-points) on 4 vCPUs (AMD EPYC), summing to 28 s.", "BoltzTraP2, band interpolation and search for valleys (6 atoms, 5 bands, 194 irreducible k-points): 3 s on 4 vCPUs (AMD EPYC).", "Together these used 26 vCPU-minutes."]}}